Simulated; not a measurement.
{"material": "amorphous SiO₂/largely crystalline HfO₂ with an oxide layer of 75% V and 25% Dy", "family": "dipole layers between amorphous silica and largely crystalline hafnia", "design": {"dopant": "V", "codopant": "Dy", "share": 25}, "added_cations_1e14_per_cm2": {"Dy": 1.81, "V": 5.44}, "method": "Learned potentials made this structure. NEP89 quenched the two films, and PET-MAD relaxed them, and then, with every mass set to 25 u, melted the middle of the stack at 5000 K, held it at 3200 K for 4.5 ps, cooled it to 1400 K in 9 ps and then to 100 K, and relaxed it. r²SCAN in our DFT code at 500 eV (PAW, Γ point, dipole correction) then relaxed it for up to 12 steps, towards 0.12 eV/Å. Atoms tagged 0 stayed where the potentials put them, and those tagged 2 moved as one body. The undoped stacks' and crystalline oxides' values were calculated beforehand in our DFT code, with the same PAW files. A threshold shift is the vacuum step of a blank, which is the same stack with a layer of HfO₂, less this stack's. The learned potential is poor for open 4f shells, so it melted Y in place of Dy, and only the DFT relaxation tells the two apart. There Dy is trivalent, with its 4f electrons held in the core, so their levels are left out of the gap.", "check_against_measurements": "This method missed its check: for six elements, differences between mean shifts were 0.32 V off, where 0.25 was allowed and predicting no change gives 0.44. That supports a large change's direction, and not its size. The other quantities are unchecked. Measured with Dy alone, in other stacks: about −0.25 V from a 1 nm cap, of which an unknown share reached the interface (Van Elshocht et al., Journal of Vacuum Science and Technology B 27, 209, 2009). No measured shift was compared for V.", "limits": "There is no silicon channel, gate metal or fixed charge, and the layer was put at the interface by hand. The potentials have no explicit long-range electrostatics. PET-MAD's energies favour large dipoles more than r²SCAN's do, so it probably exaggerates differences between layers. The slab's free faces can set its gap. The melt's height is fixed by an assumed volume for each oxide, which the added thickness mostly repeats.", "note": "This is one small glass. Its step scatters from glass to glass by 0.6 to 1.2 V, depending on the layer, so only the mean of many is a prediction. A state's shares are as our DFT code divides it among the atoms, and another division would give other shares.", "caution": "Some of these results are doubtful; see the notes after them.", "zero_of_the_shifts": "The blank only adds HfO₂ to HfO₂, which should shift nothing, yet its vacuum step lies 0.26 ± 0.05 V from that of the stack with no layer, for an unknown cause. So the zero of these shifts is unsure by about that much, and those from the blank were mostly more negative than the measured ones. This layer's mean shift is negative from the blank and positive from the stack with no layer, so the calculation doesn't show which way it moves a threshold.", "threshold_shift_of_all_cells_V": {"mean": -0.246, "standard_error": 0.07, "cells": 124, "mean_from_the_stack_with_no_layer": 0.017}, "r2SCAN": {"vacuum_step_hafnia_less_silica_eV": 0.092, "slab_gap_eV": 1.634, "highest_filled_state_shares": {"O": 0.95, "Si": 0.0, "Hf": 0.05, "V": 0.0, "Dy": 0.0}, "lowest_empty_state_shares": {"O": 0.24, "Si": 0.02, "Hf": 0.0, "V": 0.74, "Dy": 0.0}, "threshold_shift_V": -1.677, "largest_force_left_eV_per_angstrom": 0.139, "dopants": {"Dy": {"effective_coordination_number": 5.3, "oxygen_bond_angstrom": 2.322, "share_of_its_oxygens_on_Si": 0.2, "share_of_its_oxygens_on_Hf": 0.4}, "V": {"effective_coordination_number": 3.82, "oxygen_bond_angstrom": 1.716, "share_of_its_oxygens_on_Si": 0.39, "share_of_its_oxygens_on_Hf": 0.26}}, "Si_O_Si_bridges": 42, "oxygens_on_one_Si": 11, "O_O_bonds": 0}, "structure_from_the_learned_potentials": {"cell_angstrom": [10.5, 10.5, 30.0], "elements": "O O Si O O O O Si O O O Si O O O Si O Si Si O O O O O O O Si O Si Si O O O Si O O Si O Si O Si O O O O Si O O Si O Si O O O O Si O O Si O O Si Si O O Si Si O Si Si O O O Hf O Hf O Hf Hf Hf Hf Hf O O O O O Hf O O O O O O O Hf O Hf O Hf O Hf O O Hf O Hf O Hf O O O Hf O O O O Hf O O O O O Hf O Hf Hf O O O Hf O Hf O O O O Hf O Hf O O O O O V O O O O O Dy O O O O V O O V V O O Dy O O V O O V", "tags": "01110110011110011111010011011001010100000110011000001100011110110000110111122212122222121112121122212221112212111122212212121121121111112222212111111111111111111111111111", "positions_angstrom": [[8.967, 6.445, 8.368], [9.73, 0.495, 13.138], [0.332, 4.083, 11.45], [4.885, 7.008, 9.735], [9.405, 0.626, 8.254], [6.89, 7.287, 13.038], [9.56, 4.6, 10.514], [9.169, 3.607, 6.499], [5.308, 5.463, 5.54], [5.509, 3.397, 13.053], [5.955, 1.516, 14.71], [6.814, 10.163, 11.433], [4.11, 7.788, 12.06], [7.286, 8.563, 8.131], [1.901, 3.538, 7.781], [9.388, 2.033, 13.378], [3.437, 1.512, 11.54], [2.021, 4.353, 9.157], [9.429, 10.336, 9.644], [3.244, 9.288, 9.941], [4.008, 9.13, 7.62], [3.595, 4.744, 9.303], [6.119, 5.39, 7.972], [0.86, 5.498, 9.041], [9.97, 8.568, 12.3], [8.006, 0.03, 10.431], [3.455, 10.267, 8.616], [9.164, 2.009, 19.095], [0.127, 10.057, 12.204], [6.698, 5.622, 6.421], [3.082, 10.198, 5.458], [0.091, 0.194, 10.69], [2.336, 0.606, 7.792], [6.336, 2.024, 13.261], [7.866, 4.524, 6.074], [1.667, 10.11, 12.646], [9.377, 0.523, 6.627], [7.292, 7.122, 6.065], [1.704, 3.716, 6.178], [3.676, 7.601, 5.325], [1.979, 0.696, 6.197], [1.637, 7.49, 12.075], [5.74, 9.258, 10.696], [3.804, 6.419, 7.505], [4.608, 0.813, 9.138], [5.327, 4.285, 11.697], [5.938, 1.095, 11.724], [8.884, 2.026, 6.174], [8.414, 7.812, 9.042], [9.402, 3.874, 8.084], [4.685, 5.792, 8.696], [0.396, 0.261, 6.049], [1.519, 3.516, 10.46], [0.992, 5.268, 12.351], [2.661, 4.949, 5.615], [9.754, 5.168, 8.989], [0.123, 4.007, 5.816], [10.35, 2.916, 12.441], [7.596, 6.477, 11.834], [6.629, 5.218, 11.464], [7.794, 7.379, 10.49], [7.172, 8.71, 6.497], [7.179, 8.567, 14.0], [5.259, 3.171, 10.468], [8.358, 9.813, 6.128], [4.127, 9.036, 6.004], [3.829, 6.07, 5.922], [2.122, 2.226, 5.621], [4.425, 8.32, 10.571], [4.712, 1.65, 10.579], [5.762, 9.239, 5.831], [9.663, 8.782, 9.256], [3.857, 4.384, 20.868], [7.529, 3.241, 19.331], [0.377, 1.703, 20.803], [3.822, 9.39, 23.14], [0.32, 5.509, 24.62], [2.069, 1.554, 24.244], [3.778, 8.421, 19.264], [7.318, 4.146, 23.15], [5.516, 5.766, 20.466], [2.07, 6.806, 24.248], [9.06, 5.556, 22.669], [7.322, 7.954, 24.675], [9.058, 0.306, 22.657], [0.32, 7.952, 24.671], [3.777, 9.663, 20.996], [0.32, 4.143, 23.146], [7.347, 9.652, 21.038], [0.01, 8.139, 17.128], [7.133, 1.659, 20.487], [5.573, 8.276, 22.86], [7.863, 2.286, 12.889], [2.069, 5.555, 22.665], [2.073, 4.494, 18.954], [0.317, 8.383, 19.23], [7.317, 2.701, 24.673], [7.319, 9.392, 23.141], [9.066, 3.03, 22.857], [9.07, 5.91, 20.592], [9.069, 8.276, 22.857], [0.319, 9.391, 23.142], [7.314, 0.259, 24.615], [0.366, 4.423, 20.987], [7.346, 8.396, 19.316], [0.329, 9.677, 20.951], [9.066, 1.555, 24.243], [5.568, 3.029, 22.859], [2.054, 0.572, 20.45], [5.571, 5.558, 22.667], [4.005, 1.667, 20.296], [3.836, 6.954, 20.792], [0.327, 3.21, 19.299], [4.182, 10.199, 13.623], [3.821, 0.256, 24.614], [2.071, 3.026, 22.854], [0.32, 2.699, 24.666], [9.121, 0.543, 20.513], [5.567, 0.306, 22.655], [3.82, 7.951, 24.671], [7.242, 4.405, 21.012], [2.07, 8.276, 22.856], [3.168, 6.397, 14.148], [5.571, 6.805, 24.253], [7.485, 2.818, 17.244], [3.623, 3.174, 19.001], [5.568, 1.552, 24.244], [5.467, 7.159, 18.912], [2.104, 7.243, 18.971], [0.312, 0.258, 24.613], [5.564, 0.413, 20.622], [2.064, 9.728, 18.994], [2.096, 5.84, 20.501], [9.045, 9.716, 19.055], [5.65, 4.241, 18.809], [9.051, 4.534, 19.162], [7.317, 5.509, 24.631], [9.069, 6.806, 24.253], [3.817, 2.698, 24.673], [3.82, 4.143, 23.148], [2.067, 0.304, 22.661], [0.622, 9.688, 15.156], [3.82, 5.508, 24.622], [9.043, 7.253, 19.093], [4.24, 8.885, 17.057], [2.979, 0.654, 13.094], [7.226, 6.921, 20.77], [7.072, 8.274, 17.242], [0.358, 6.96, 20.764], [2.747, 1.542, 14.493], [0.306, 7.008, 14.449], [5.845, 4.086, 16.491], [1.958, 1.984, 18.878], [8.114, 4.667, 15.643], [5.602, 9.731, 19.091], [5.891, 8.709, 14.976], [10.225, 8.432, 15.521], [9.463, 2.32, 14.949], [8.527, 8.56, 14.871], [3.042, 6.467, 12.586], [8.914, 3.362, 16.277], [3.952, 5.083, 11.879], [9.052, 6.129, 12.468], [4.315, 0.599, 15.846], [5.382, 6.223, 16.28], [10.296, 3.626, 17.164], [0.121, 6.932, 12.786], [4.349, 2.52, 17.138], [7.22, 9.811, 12.929], [5.602, 7.881, 16.555]]}, "structure_after_r2SCAN": {"cell_angstrom": [10.5, 10.5, 30.0], "elements": "O O Si O O O O Si O O O Si O O O Si O Si Si O O O O O O O Si O Si Si O O O Si O O Si O Si O Si O O O O Si O O Si O Si O O O O Si O O Si O O Si Si O O Si Si O Si Si O O O Hf O Hf O Hf Hf Hf Hf Hf O O O O O Hf O O O O O O O Hf O Hf O Hf O Hf O O Hf O Hf O Hf O O O Hf O O O O Hf O O O O O Hf O Hf Hf O O O Hf O Hf O O O O Hf O Hf O O O O O V O O O O O Dy O O O O V O O V V O O Dy O O V O O V", "tags": "01110110011110011111010011011001010100000110011000001100011110110000110111122212122222121112121122212221112212111122212212121121121111112222212111111111111111111111111111", "positions_angstrom": [[8.967, 6.445, 8.368], [9.73, 0.449, 12.984], [0.356, 4.065, 11.435], [4.89, 7.019, 9.708], [9.405, 0.626, 8.254], [6.882, 7.35, 13.059], [9.582, 4.582, 10.505], [9.169, 3.607, 6.499], [5.308, 5.463, 5.54], [5.576, 3.39, 13.045], [6.018, 1.503, 14.635], [6.818, 10.14, 11.422], [4.06, 7.723, 12.019], [7.286, 8.563, 8.131], [1.901, 3.538, 7.781], [9.424, 1.975, 13.294], [3.467, 1.541, 11.524], [2.022, 4.354, 9.154], [9.443, 10.314, 9.623], [3.237, 9.286, 9.93], [4.008, 9.13, 7.62], [3.594, 4.744, 9.292], [6.119, 5.39, 7.972], [0.86, 5.498, 9.041], [9.968, 8.565, 12.146], [8.023, -0.024, 10.416], [3.455, 10.267, 8.616], [9.216, 1.833, 18.813], [0.177, 10.028, 12.099], [6.698, 5.622, 6.421], [3.082, 10.198, 5.458], [0.155, 0.186, 10.594], [2.336, 0.606, 7.792], [6.401, 1.999, 13.182], [7.866, 4.524, 6.074], [1.705, 10.039, 12.565], [9.377, 0.523, 6.627], [7.292, 7.122, 6.065], [1.704, 3.716, 6.178], [3.676, 7.601, 5.325], [1.979, 0.696, 6.197], [1.6, 7.445, 11.846], [5.722, 9.249, 10.705], [3.804, 6.419, 7.505], [4.608, 0.813, 9.138], [5.337, 4.291, 11.706], [5.981, 1.112, 11.66], [8.884, 2.026, 6.174], [8.414, 7.812, 9.042], [9.402, 3.874, 8.084], [4.685, 5.792, 8.696], [0.396, 0.261, 6.049], [1.532, 3.496, 10.436], [1.014, 5.256, 12.323], [2.661, 4.949, 5.615], [9.754, 5.168, 8.989], [0.123, 4.007, 5.816], [10.408, 2.894, 12.422], [7.563, 6.53, 11.854], [6.6, 5.272, 11.468], [7.779, 7.406, 10.486], [7.172, 8.71, 6.497], [7.136, 8.629, 14.055], [5.285, 3.192, 10.458], [8.358, 9.813, 6.128], [4.127, 9.036, 6.004], [3.829, 6.07, 5.922], [2.122, 2.226, 5.621], [4.409, 8.311, 10.567], [4.733, 1.673, 10.559], [5.762, 9.239, 5.831], [9.677, 8.768, 9.207], [3.912, 4.137, 20.602], [7.551, 3.039, 19.055], [0.427, 1.502, 20.53], [3.875, 9.176, 22.845], [0.373, 5.295, 24.325], [2.122, 1.34, 23.949], [3.742, 8.214, 18.934], [7.37, 3.932, 22.855], [5.518, 5.492, 20.153], [2.123, 6.592, 23.953], [9.113, 5.342, 22.374], [7.375, 7.74, 24.38], [9.111, 0.092, 22.362], [0.373, 7.738, 24.376], [3.838, 9.442, 20.693], [0.372, 3.929, 22.851], [7.436, 9.438, 20.736], [0.108, 8.073, 16.937], [7.157, 1.417, 20.153], [5.626, 8.062, 22.565], [7.916, 2.298, 12.799], [2.122, 5.341, 22.37], [2.162, 4.278, 18.692], [0.413, 8.175, 19.03], [7.37, 2.487, 24.378], [7.372, 9.178, 22.846], [9.119, 2.816, 22.562], [9.106, 5.698, 20.298], [9.122, 8.062, 22.562], [0.372, 9.177, 22.847], [7.367, 0.045, 24.32], [0.399, 4.222, 20.685], [7.561, 8.274, 18.948], [0.371, 9.486, 20.676], [9.118, 1.342, 23.948], [5.621, 2.816, 22.564], [2.12, 0.381, 20.19], [5.624, 5.344, 22.372], [4.099, 1.407, 19.993], [3.917, 6.734, 20.474], [0.397, 3.015, 19.01], [4.288, 10.089, 13.408], [3.874, 0.042, 24.318], [2.124, 2.813, 22.559], [0.373, 2.485, 24.371], [9.178, 0.381, 20.241], [5.62, 0.093, 22.36], [3.873, 7.737, 24.376], [7.282, 4.211, 20.726], [2.123, 8.062, 22.561], [2.994, 6.428, 14.066], [5.624, 6.591, 23.958], [7.556, 2.676, 16.981], [3.699, 2.921, 18.726], [5.62, 1.338, 23.948], [5.124, 6.694, 18.302], [2.102, 7.016, 18.711], [0.364, 0.045, 24.318], [5.631, 0.111, 20.323], [2.109, 9.534, 18.728], [2.142, 5.615, 20.233], [9.124, 9.569, 18.736], [5.683, 3.997, 18.521], [9.065, 4.347, 18.867], [7.369, 5.295, 24.336], [9.121, 6.593, 23.958], [3.869, 2.485, 24.378], [3.873, 3.929, 22.852], [2.12, 0.09, 22.366], [0.623, 9.772, 15.048], [3.872, 5.295, 24.327], [9.19, 7.063, 18.834], [4.132, 8.563, 16.825], [3.041, 0.566, 13.018], [7.172, 6.713, 20.227], [7.125, 7.638, 17.031], [0.416, 6.742, 20.55], [2.86, 1.34, 14.456], [0.354, 7.086, 14.299], [5.838, 3.663, 16.105], [2.012, 1.77, 18.629], [8.276, 4.529, 15.368], [5.695, 9.368, 18.783], [5.928, 8.824, 15.088], [10.257, 8.482, 15.382], [9.526, 2.132, 14.874], [8.557, 8.624, 14.814], [2.952, 6.413, 12.503], [9.029, 3.28, 16.12], [3.934, 5.023, 11.894], [9.034, 6.143, 12.416], [4.514, 0.105, 15.664], [5.38, 5.882, 15.788], [10.464, 3.553, 16.936], [0.11, 6.946, 12.656], [4.462, 2.171, 16.943], [7.196, 9.854, 12.934], [5.504, 7.339, 16.632]]}, "notes_on_the_results": {"known_limit": "Where our DFT code holds a lanthanide's 4f shell in the core, it uses pslibrary's PAW files with an added f projector. That projector was set by agreement with VASP, so a repeat in VASP isn't wholly independent. "}, "run_times": ["melt and quench of 2 cells with the learned potential PET-MAD, 64 runs (170 atoms): 2,067 to 5,485 s each on 4 vCPUs (AMD EPYC, Intel Xeon).", "r²SCAN relaxation in our DFT code, 127 runs (170 atoms): 118 to 1,572 s each on 16 vCPUs (AMD EPYC, Intel Xeon).", "HSE06 single point in our DFT code, 4 runs (170 atoms): 917 to 1,765 s each on 16 vCPUs (AMD EPYC, Intel Xeon)."]}